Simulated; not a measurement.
{"formula": "BaCaSnSb2", "space_group": "Cmc2_1", "property": "lattice thermal conductivity", "of": {"temperature_K": 300}, "method": {"name": "the phonons' Boltzmann equation with three-phonon, four-phonon and isotope scattering, and wave-like tunnelling between branches, on forces from r²SCAN+rVV10", "program": "The DFT code, phono3py 4.13 and FourPhonon 1.3, with our own scripts for the force constants", "known_error": "In our test of r²SCAN near 300 K on 7 crystals with such strongly damped phonons, it was typically a factor of 1.4 from the measured value, and mostly too low."}, "notes": ["The crystal is taken as perfectly ordered, and any mixing of its elements on one kind of site, as in a solid solution, would usually lower the conductivity, and greatly if their masses differ widely.", "The conductivity is a mean over directions, for the perfect lattice as it is at 0 K, whether or not that survives to this temperature.", "The strongest bonds set the cubic forces' share, which says little of a loosely held atom.", "The carriers' medians are weighted by the heat that each mode carries, and that of the free path needn't be the product of the other two. These medians follow whichever modes still carry the heat, so more scattering can raise them.", "Branches are counted from the lowest at each wavevector.", "The phonons' mesh has 990 wavevectors, and a listed mode's share of the heat is that of all its equivalent wavevectors together. The modes nearest Γ also stand for the longer waves that the mesh misses, so their shares, and those of the lowest frequencies, depend on the mesh.", "Tunnelling between branches is in the conductivity, and is left out of the shares of the heat and of the medians.", "An element's sites are numbered in the order in which the structure lists them.", "Wavevectors q are in the reciprocal axes of the conventional cell.", "The values leave out spin–orbit coupling.", "The remaining notes are on the crystal's structure and ground state.", "The ground state's two gaps alone don't show whether spin–orbit coupling has inverted the bands.", "With spin–orbit coupling a gap in r²SCAN+rVV10 is usually too narrow, unless the bands are inverted, so it needn't be nearer the real one than the gap without."], "caution": "Some of these results are doubtful; see the notes after them.", "values": {"conductivity_W_per_m_K": 0.75, "conductivity_by_axis_W_per_m_K": {"a": 0.94, "b": 0.57, "c": 0.74}, "isotopically_pure_conductivity_W_per_m_K": 0.75, "conductivity_in_100_nm_grains_W_per_m_K": 0.59, "conductivity_by_axis_within_one_100_nm_grain_W_per_m_K": {"a": 0.72, "b": 0.46, "c": 0.6}, "frequency_below_which_heat_is_carried_in_100_nm_grains_cm-1": {"50%": 31, "90%": 81}, "percent_of_heat_by_the_lowest_three_branches_in_100_nm_grains": 64, "lattice_thermal_diffusivity_mm2_per_s": 0.65, "isochoric_heat_capacity_MJ_per_m3_K": 1.16, "heat_carriers": {"median_free_path_nm": 14, "median_speed_km_per_s": 1.5, "median_lifetime_ps": 8.4, "percent_of_heat_capacity_that_carries_half_the_heat": 0.8}, "frequency_below_which_heat_is_carried_cm-1": {"50%": 25, "90%": 73}, "percent_of_heat_by_frequency_cm-1": {"0 to 10": 14, "10 to 20": 23, "20 to 30": 23, "30 to 40": 13, "40 to 50": 8, "50 to 60": 5, "60 to 70": 4, "70 to 80": 3, "80 to 90": 2, "90 to 100": 2, "over 100": 4}, "percent_of_heat_by_branch": {"1": 24, "2": 27, "3": 22, "4": 5, "5": 3, "6": 2, "7 to 30": 17}, "modes_that_carry_the_most_heat": [{"branch": 1, "at": "q = (1/15, 0, 0)", "equivalent_wavevectors": 2, "frequency_cm-1": 8, "speed_km_per_s": 2.1, "lifetime_ps": 120, "percent_of_heat": 3.6}, {"branch": 2, "at": "q = (0, 0, 1/11)", "equivalent_wavevectors": 2, "frequency_cm-1": 8, "speed_km_per_s": 1.9, "lifetime_ps": 170, "percent_of_heat": 3.5}, {"branch": 3, "at": "q = (1/15, 0, 1/11)", "equivalent_wavevectors": 4, "frequency_cm-1": 21, "speed_km_per_s": 3.2, "lifetime_ps": 30, "percent_of_heat": 3.4}, {"branch": 3, "at": "q = (1/15, 0, 0)", "equivalent_wavevectors": 2, "frequency_cm-1": 15, "speed_km_per_s": 3.2, "lifetime_ps": 42, "percent_of_heat": 2.8}, {"branch": 1, "at": "q = (0, 1/3, 0)", "equivalent_wavevectors": 2, "frequency_cm-1": 9, "speed_km_per_s": 1.6, "lifetime_ps": 81, "percent_of_heat": 1.7}, {"branch": 1, "at": "q = (1/15, 1/3, 0)", "equivalent_wavevectors": 4, "frequency_cm-1": 10, "speed_km_per_s": 1.6, "lifetime_ps": 50, "percent_of_heat": 1.7}, {"branch": 3, "at": "q = (1/15, 1/3, 0)", "equivalent_wavevectors": 4, "frequency_cm-1": 25, "speed_km_per_s": 3.2, "lifetime_ps": 12, "percent_of_heat": 1.6}, {"branch": 3, "at": "q = (0, 1/3, 0)", "equivalent_wavevectors": 2, "frequency_cm-1": 18, "speed_km_per_s": 3.1, "lifetime_ps": 19, "percent_of_heat": 1.6}], "heat_capacity_weighted_anharmonic_linewidth_percent_of_frequency": 4.3, "cubic_forces_at_classical_thermal_displacements_percent_of_harmonic": 24, "four_phonon_percent_of_heat_carrying_phonons_scattering": 13, "tunnelling_percent_of_conductivity": 16}, "structure": {"cell": {"a": 4.923, "b": 20.054, "c": 7.078}, "sites": [["Ba", "4a", 0, 0.2084, 0], ["Ca", "4a", 0, 0.4261, 0.107], ["Sn", "4a", 0, 0.0443, 0.2737], ["Sb", "4a", 0, 0.1671, 0.5112], ["Sb", "4a", 0, 0.4176, 0.5556]], "relaxed_in": "r²SCAN+rVV10", "starting_structure": "a calculated one from the Open Quantum Materials Database"}, "ground_state": {"method": "r²SCAN+rVV10", "program": "dft", "energy_above_hull_meV_per_atom": 62, "magnetic_order": "none"}, "notes_on_the_results": {"notes": ["The force constants were fitted to the forces in 142 randomly displaced supercells, without the long-range forces of Born charges, which couldn't be calculated.", "The conductivity would be 17% higher without four-phonon scattering, and unchanged in the relaxation-time approximation.", "Our own correction for the longest sound waves, which phono3py's mesh samples poorly, gives 11% of the conductivity.", "The grains' walls are taken to scatter every phonon. The conductivity in grains includes 0.12 W/(m K) of tunnelling, which was calculated again with the walls' scattering added to the modes' widths. The values by axis within one grain include tunnelling.", "Tunnelling isn't calculated again for the mean values without four-phonon scattering and with one isotope of each element, but is held at 0.12 W/(m K).", "By the fitted force constants, the lowest optical mode at Γ is 38 cm⁻¹, moving the atoms mostly along c, with 51% of its kinetic energy on Sb (34% on Sb2 and 18% on Sb1), 29% on Sn and 11% on Ca; and the lowest mode of the waves that double the cell, at q = (1/2, 1/2, 1/2), is 18 cm⁻¹, with 52% of its kinetic energy on Sb (45% on Sb2), 25% on Sn and 23% on Ca. Under 40 cm⁻¹ the fit can be off by tens of cm⁻¹, and can hide a weak instability. A mode can be low because its atoms are heavy, so these shares needn't show which atom is held most loosely.", "At 300 K its phonons are strongly damped. Heat then also shifts their frequencies, which is left out, and can change the value by a third or more.", "A separate calculation of its harmonic spectrum, by frozen waves, found no imaginary mode at its own wavevectors.", "The remaining notes are on the crystal's structure and ground state.", "In r²SCAN+rVV10, a gap as narrow as this crystal's is often half the real one, or less."]}, "run_times": {"this_property": ["Drawing of randomly displaced supercells: 1 s on 4 vCPUs (AMD EPYC).", "r²SCAN+rVV10 single point, 146 runs: from 9 s (30 atoms, 12 k-points) to 1.8 min (50 atoms, 40 k-points) on 16 vCPUs, summing to 66 min.", "phono3py and FourPhonon, phonon Boltzmann transport with three-phonon scattering and randomly sampled four-phonon processes, after a fit of force constants to given forces (10 atoms, 990 three-phonon q-points): 5.2 min on 16 vCPUs (AMD EPYC).", "Together these used 19 vCPU-hours."]}}